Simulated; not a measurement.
{"formula": "BaIrSbO6", "space_group": "P312", "property": "a calculation that gave no result", "of": {"calculation": "the phonons' Boltzmann equation", "settings": {"functional": "r2SCAN", "temperature": 300, "grain": 100}}, "method": {"name": "the phonons' Boltzmann equation, for the crystal as relaxed in r²SCAN", "program": "dft"}, "notes": ["The remaining notes are on the crystal's structure and ground state.", "The ground state's two gaps alone don't show whether spin–orbit coupling has inverted the bands.", "With spin–orbit coupling a gap in r²SCAN is usually too narrow, unless the bands are inverted, so it needn't be nearer the real one than the gap without.", "The magnetic orders were compared without spin–orbit coupling, which is strong on Ir, and can change which is lowest.", "r²SCAN can choose the wrong magnetic order, or give one to a crystal that really has none."], "caution": "The crystal's structure or ground state is in some doubt; see the notes after the results.", "structure": {"cell": {"a": 5.304, "c": 5.761}, "sites": [["Ba", "1a", 0, 0, 0], ["Ir", "1d", "1/3", "2/3", 0.5], ["Sb", "1f", "2/3", "1/3", 0.5], ["O", "6l", 0.0047, 0.3886, 0.3073]], "relaxed_in": "r²SCAN", "starting_structure": "a calculated one from the Alexandria database"}, "ground_state": {"method": "r²SCAN", "program": "dft", "energy_above_hull_meV_per_atom": 39, "magnetic_order": "antiferromagnetic"}, "notes_on_the_results": {"notes": ["The conductivity isn't settled, since in 1 of the first 2 pairs of displaced supercells the electrons settled with other magnetic moments than the crystal's at rest.", "The remaining notes are on the crystal's structure and ground state.", "Without a U, the gap in r²SCAN of a compound with moments on an open d shell can be several times too narrow.", "By the formula's charges, its Ir has four 5d electrons, and in an octahedron spin–orbit coupling usually leaves such an ion with no moment (J = 0). So the real crystal may well have no moments on Ir, and no order of them. In our tests K₂OsBr₆ and Ba₂YIrO₆ kept their moments even with the coupling, though both are really non-magnetic (Warzanowski et al., doi:10.1103/PhysRevB.108.125120, 2023; and Hammerath et al., arXiv:1707.06027, 2017)."]}, "run_times": {"this_calculation": ["Drawing of randomly displaced supercells: 2 s on 4 vCPUs (AMD EPYC).", "r²SCAN single point, 4 runs (2×2×2 k-mesh, spin-polarised): from 23 s (54 atoms) to 77 s (90 atoms) on 16 vCPUs (AMD EPYC), summing to 3.0 min.", "Together these used 48 vCPU-minutes."]}}